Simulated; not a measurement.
{"formula": "Ta2CS2", "space_group": "R-3m", "property": "one free layer's structure and bands, and the energy to peel it off the crystal", "method": {"name": "r²SCAN+rVV10", "program": "dft", "known_error": "In our tests its exfoliation energies lay within the wide scatter of measurements for three crystals and 35% under the one measurement for a fourth, and of gapless layers only graphene has been compared, whose work function it put 0.3 eV too low."}, "notes": ["The layer's values leave out spin–orbit coupling.", "The shortest contact between the crystal's layers is S–S.", "The layer was relaxed with about 14 Å of vacuum between its images, keeping its symmetry, and wasn't tested for distortions or unstable vibrations. Its cell is converged to about 0.3% by its stress, with any steps made between relaxations in fixed cells.", "The space group and the ground state are the bulk crystal's, as are the sizes of the errors in the later notes, though their warnings about the method hold for the layer too.", "The remaining notes are on the crystal's structure and ground state.", "A real form can lie above another if it is made at high pressure or temperature. DFT can also misrank two forms, as r²SCAN puts rutile above anatase, and hcp Co above bcc."], "caution": "Some of these results are doubtful; see the notes after them.", "structure": {"free_layer": {"layer_group_in_its_standard_setting": "p-3m1", "cell": {"a": 3.277, "b": 3.277, "gamma": 120.0}, "columns": ["element", "x", "y", "height_Å"], "atoms": [["Ta", 0.6667, 0.3333, -1.178], ["Ta", 0.3333, 0.6667, 1.178], ["C", 0.0, 0.0, 0.0], ["S", 0.3333, 0.6667, -2.786], ["S", 0.6667, 0.3333, 2.786]], "relaxed_in": "r²SCAN+rVV10"}, "bulk_crystal": {"cell": {"a": 3.277, "c": 25.807}, "sites": [["Ta", "6c", 0, 0, 0.3791], ["C", "3a", 0, 0, 0], ["S", "6c", 0, 0, 0.2255]], "relaxed_in": "r²SCAN+rVV10", "starting_structure": "a calculated one from the Alexandria database"}}, "values": {"exfoliation_energy_meV_per_Å2": 25.0, "exfoliation_energy_meV_per_atom": 47, "exfoliation_energy_from_a_better_stacking_meV_per_Å2": 25.2, "layer_band_gap_eV": 0.0, "layer_states_at_fermi_level_per_eV_per_atom": 0.26, "layer_work_function_eV": 5.58, "layer_magnetic_order": "none", "layer_thickness_between_outermost_nuclei_Å": 5.57, "layer_strain_when_freed_percent": 0.0, "layer_spacing_in_the_crystal_Å": 8.6, "shortest_contact_between_layers_Å": 3.58}, "ground_state": {"method": "r²SCAN+rVV10", "program": "dft", "energy_above_hull_meV_per_atom": 16, "magnetic_order": "none"}, "notes_on_the_results": {"notes": ["By an estimate from runs of rigid layers, the crystal would gain 0.2 meV/Å² by sliding its layers to another stacking.", "The remaining notes are on the crystal's structure and ground state.", "The crystal's relaxation moved far from the starting structure.", "The crystal's relaxation began in space group C2/m with 5 atoms in the primitive cell, and ended within 0.03 Å of the higher symmetry of space group R-3m.", "The crystal lies 16 meV per atom above another structure of this formula, one from our own calculations in space group P3m1."]}, "run_times": {"this_property": ["r²SCAN+rVV10 single point, 6 runs (5 atoms): from 9 s (289 k-points, spin-polarised, cell with vacuum) to 54 s (2,312 k-points) on 16 vCPUs, summing to 2.2 min.", "r²SCAN+rVV10 single point, 2 runs (5 atoms, 289 k-points, cell with vacuum): 5 to 9 s each on 4 vCPUs (AMD EPYC).", "r²SCAN+rVV10 relaxation in a fixed cell, 2 runs (5 atoms, 289 k-points, cell with vacuum): 6 s (3 steps) and 6 s (4 steps) on 16 vCPUs (AMD EPYC).", "r²SCAN+rVV10 single point with band energies (5 atoms, 289 k-points, bands at 172 k-points, cell with vacuum): 8 s on 16 vCPUs (AMD EPYC).", "Together these used 42 vCPU-minutes."]}}